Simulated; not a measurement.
{"formula": "NaScAs2O7", "space_group": "C2", "property": "lattice thermal conductivity", "of": {"temperature_K": 600}, "method": {"name": "the phonons' Boltzmann equation by relaxation times, with three-phonon and isotope scattering, and wave-like tunnelling between branches, on forces from r²SCAN", "program": "The DFT code and phono3py 4.13, with our own scripts for the force constants", "known_error": "In our tests near 300 K, some in PBEsol, crystals that were too anharmonic for this method or had imaginary modes came out at 0.3 to 4 times the measured value."}, "notes": ["The crystal is taken as perfectly ordered, and any mixing of its elements on one kind of site, as in a solid solution, would usually lower the conductivity, and greatly if their masses differ widely.", "Wavevectors q are in the reciprocal axes of the conventional cell.", "The remaining notes are on the crystal's structure and ground state.", "The gap in r²SCAN is typically 20 to 30% too narrow, by our tests."], "caution": "Some of these results are doubtful; see the notes after them.", "structure": {"cell": {"a": 6.959, "b": 8.74, "c": 4.828, "beta": 101.97}, "sites": [["Na", "2a", 0, 0, 0], ["Sc", "2a", 0, 0.3851, 0], ["As", "4c", 0.2143, 0.7162, 0.414], ["O", "2b", 0, 0.7925, 0.5], ["O", "4c", 0.123, 0.2051, 0.2807], ["O", "4c", 0.1685, 0.5476, 0.2535], ["O", "4c", 0.2384, 0.3531, 0.8039]], "relaxed_in": "r²SCAN", "starting_structure": "a calculated one from the Materials Project"}, "values": {"conductivity_W_per_m_K": null}, "ground_state": {"method": "r²SCAN", "program": "dft", "energy_above_hull_meV_per_atom": 0, "magnetic_order": "none"}, "notes_on_the_results": {"notes": ["The conductivity isn't settled, since the fitted force constants give imaginary phonons, among them one of 8i cm⁻¹ at q = (2/3, 0, 1/4) (in the Brillouin zone of C2), with 70% of its kinetic energy on Na and 20% on O, which may be the fit's error or a real instability.", "With the imaginary modes simply left out, phono3py gives 1.2 W/(m K) at 600 K, as a mean over directions, with principal values from 1.1 to 1.4. That is by relaxation times and tunnelling, and without four-phonon scattering. It may be far off, and counts as no value. In our test in DFT, five real crystals with modes of up to 110i cm⁻¹ came out at 0.3 to 1.9 times their measured conductivities.", "A separate calculation of its harmonic spectrum, by frozen waves, found no imaginary mode at its own wavevectors."]}, "run_times": {"this_property": ["Drawing of randomly displaced supercells: 2 s on 4 vCPUs (Intel Xeon).", "r²SCAN single point, 38 runs: from 7 s (44 atoms, 12 k-points) to 13 s (55 atoms, 12 k-points) on 16 vCPUs (AMD EPYC), summing to 6.0 min.", "r²SCAN single point, 108 runs: from 9 s (33 atoms, 6 k-points) to 24 s (55 atoms, 6 k-points) on 4 vCPUs (AMD EPYC), summing to 29 min.", "r²SCAN DFPT permittivity and Born charges with their ground state (11 atoms, 75 k-points, further k-points of its own for the field's response): 12 s on 16 vCPUs (AMD EPYC).", "phono3py, harmonic phonons, after a fit of force constants to given forces (11 atoms, 770 q-points): 2.0 min on 16 vCPUs (Intel Xeon).", "phono3py, phonon Boltzmann transport by relaxation times with three-phonon scattering, after a fit of force constants to given forces (11 atoms, 770 q-points): 6.0 min on 16 vCPUs (AMD EPYC).", "Together these used 5.7 vCPU-hours."]}}